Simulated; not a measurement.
{"material": "amorphous SiO₂/largely crystalline HfO₂ with an oxide layer of 75% Dy and 25% Ta", "family": "dipole layers between amorphous silica and largely crystalline hafnia", "design": {"dopant": "Dy", "codopant": "Ta", "share": 25}, "added_cations_1e14_per_cm2": {"Dy": 5.44, "Ta": 1.81}, "method": "Learned potentials made this structure. NEP89 quenched the two films, and PET-MAD relaxed them, and then, with every mass set to 25 u, melted the middle of the stack at 5000 K, held it at 3200 K for 4.5 ps, cooled it to 1400 K in 9 ps and then to 100 K, and relaxed it. r²SCAN in our DFT code at 500 eV (PAW, Γ point, dipole correction) then relaxed it for up to 12 steps, towards 0.12 eV/Å. Atoms tagged 0 stayed where the potentials put them, and those tagged 2 moved as one body. The undoped stacks' and crystalline oxides' values were calculated beforehand in our DFT code, with the same PAW files. A threshold shift is the vacuum step of a blank, which is the same stack with a layer of HfO₂, less this stack's. The learned potential is poor for open 4f shells, so it melted Y in place of Dy, and only the DFT relaxation tells the two apart. There Dy is trivalent, with its 4f electrons held in the core, so their levels are left out of the gap.", "check_against_measurements": "This method missed its check: for six elements, differences between mean shifts were 0.32 V off, where 0.25 was allowed and predicting no change gives 0.44. That supports a large change's direction, and not its size. The other quantities are unchecked. Measured with Dy alone, in other stacks: about −0.25 V from a 1 nm cap, of which an unknown share reached the interface (Van Elshocht et al., Journal of Vacuum Science and Technology B 27, 209, 2009).", "limits": "There is no silicon channel, gate metal or fixed charge, and the layer was put at the interface by hand. The potentials have no explicit long-range electrostatics. PET-MAD's energies favour large dipoles more than r²SCAN's do, so it probably exaggerates differences between layers. The slab's free faces can set its gap. The melt's height is fixed by an assumed volume for each oxide, which the added thickness mostly repeats.", "note": "This is one small glass. Its step scatters from glass to glass by 0.6 to 1.2 V, depending on the layer, so only the mean of many is a prediction. A state's shares are as our DFT code divides it among the atoms, and another division would give other shares.", "caution": "Some of these results are doubtful; see the notes after them.", "zero_of_the_shifts": "The blank only adds HfO₂ to HfO₂, which should shift nothing, yet its vacuum step lies 0.26 ± 0.05 V from that of the stack with no layer, for an unknown cause. So the zero of these shifts is unsure by about that much, and those from the blank were mostly more negative than the measured ones.", "threshold_shift_of_all_cells_V": {"mean": -0.302, "standard_error": 0.072, "cells": 127, "mean_from_the_stack_with_no_layer": -0.039}, "r2SCAN": {"vacuum_step_hafnia_less_silica_eV": -2.452, "slab_gap_eV": 2.999, "highest_filled_state_shares": {"O": 0.94, "Si": 0.03, "Hf": 0.0, "Dy": 0.03, "Ta": 0.0}, "lowest_empty_state_shares": {"O": 0.36, "Si": 0.01, "Hf": 0.22, "Dy": 0.02, "Ta": 0.39}, "threshold_shift_V": 0.959, "largest_force_left_eV_per_angstrom": 0.046, "dopants": {"Dy": {"effective_coordination_number": 5.16, "oxygen_bond_angstrom": 2.25, "share_of_its_oxygens_on_Si": 0.33, "share_of_its_oxygens_on_Hf": 0.6}, "Ta": {"effective_coordination_number": 4.62, "oxygen_bond_angstrom": 1.908, "share_of_its_oxygens_on_Si": 0.2, "share_of_its_oxygens_on_Hf": 0.6}}, "Si_O_Si_bridges": 42, "oxygens_on_one_Si": 12, "O_O_bonds": 0}, "HSE06_on_that_structure": {"vacuum_step_hafnia_less_silica_eV": -2.6, "slab_gap_eV": 4.06}, "structure_from_the_learned_potentials": {"cell_angstrom": [10.5, 10.5, 29.0], "elements": "O Si Si O O Si Si O O Si O O Si O O O O O Si O O O O O O O O O Si O O Si O O O Si Si O O O Si O O O Si O O Si O O Si Si Si O Si O O O O Si O O Si Si Si O Si Si O O O O Hf Hf O Hf Hf O O O Hf Hf O O O O O O O O O O Hf O O O Hf Hf Hf O O O O O O Hf O Hf O O O O O O O O O Hf Hf Hf O O O Hf O O O Hf O O Hf Hf Hf O O Hf O O Hf O O Hf O Hf Dy O Dy Ta O O O O O O Dy O O O Dy Ta O O O O Dy Dy", "tags": "1000101111101001001100001010101011101111000010000101110001101010001001101211121122121222121222211212211122211212112222212111111212112122221111221111111111111111111111", "positions_angstrom": [[0.033, 0.131, 9.796], [2.773, 7.508, 5.988], [5.548, 6.995, 6.793], [3.584, 1.217, 7.734], [4.955, 10.477, 14.021], [3.217, 6.475, 8.499], [9.853, 5.12, 10.52], [4.398, 5.047, 14.384], [3.251, 0.276, 10.271], [5.362, 9.238, 13.052], [8.314, 2.447, 9.127], [2.497, 7.604, 7.588], [4.773, 1.164, 15.133], [8.548, 8.969, 5.831], [0.393, 4.509, 6.567], [8.576, 6.01, 10.96], [6.854, 7.806, 7.305], [10.115, 5.268, 8.93], [3.405, 1.576, 9.327], [4.24, 8.622, 12.021], [9.142, 8.653, 8.401], [6.147, 5.694, 6.031], [2.276, 0.732, 5.601], [8.913, 0.657, 7.368], [9.47, 3.6, 11.086], [10.33, 0.14, 5.223], [1.634, 9.03, 11.75], [8.212, 4.478, 7.274], [0.023, 8.549, 11.41], [4.796, 1.503, 5.451], [6.83, 3.715, 10.646], [2.027, 4.667, 6.521], [3.039, 7.157, 10.029], [9.15, 9.489, 11.6], [4.78, 2.386, 9.776], [0.05, 9.358, 8.821], [5.442, 3.809, 9.548], [3.592, 0.875, 16.208], [6.621, 9.682, 12.078], [6.892, 5.114, 16.219], [6.69, 4.342, 6.732], [7.545, 0.778, 5.107], [4.416, 7.71, 5.836], [2.776, 3.269, 6.111], [7.831, 10.374, 11.217], [5.593, 3.934, 7.874], [2.401, 5.958, 5.553], [9.656, 5.201, 7.383], [9.346, 6.672, 6.772], [8.042, 1.455, 11.665], [8.824, 0.057, 5.836], [3.434, 3.769, 14.207], [1.623, 5.385, 12.617], [0.369, 8.104, 9.884], [1.202, 10.078, 5.928], [2.55, 5.073, 8.009], [4.798, 6.534, 8.153], [0.779, 5.303, 11.262], [2.112, 2.455, 9.729], [6.364, 1.635, 5.864], [4.915, 5.115, 10.296], [6.475, 1.238, 7.446], [8.168, 2.755, 10.7], [3.366, 1.736, 6.218], [7.773, 1.135, 8.43], [0.888, 9.844, 7.519], [2.87, 7.905, 11.479], [8.456, 7.984, 7.096], [6.737, 3.186, 5.619], [2.574, 6.69, 12.559], [7.46, 0.041, 9.631], [1.851, 8.677, 5.335], [4.788, 3.251, 19.804], [4.647, 2.163, 23.467], [4.569, 9.584, 18.107], [8.135, 3.122, 19.784], [1.158, 8.418, 19.803], [2.896, 1.014, 23.891], [1.009, 6.976, 18.308], [9.799, 3.566, 15.57], [2.894, 10.08, 22.364], [6.4, 10.078, 22.362], [7.208, 5.838, 13.655], [4.647, 3.416, 21.885], [6.186, 7.285, 19.618], [6.399, 8.706, 23.832], [9.897, 8.705, 23.843], [8.158, 8.668, 21.88], [5.039, 6.708, 17.027], [2.895, 6.267, 23.892], [6.391, 9.769, 20.23], [4.647, 0.691, 22.076], [9.894, 4.825, 22.368], [8.146, 5.943, 22.072], [6.398, 1.014, 23.89], [2.8, 9.817, 20.161], [5.686, 6.287, 15.102], [4.646, 7.413, 23.464], [9.771, 5.896, 18.574], [1.139, 8.667, 21.88], [8.149, 3.418, 21.883], [9.811, 7.302, 20.058], [8.159, 7.004, 18.162], [1.851, 9.39, 15.43], [1.146, 0.694, 22.075], [2.894, 4.826, 22.37], [4.646, 5.94, 22.077], [1.033, 3.227, 19.704], [6.483, 4.606, 20.196], [6.398, 3.455, 23.838], [2.841, 4.198, 20.068], [8.149, 0.694, 22.072], [8.252, 9.775, 18.272], [9.85, 2.024, 19.963], [1.146, 3.416, 21.888], [2.893, 8.706, 23.832], [6.397, 6.265, 23.891], [8.149, 2.161, 23.466], [6.397, 4.827, 22.367], [6.466, 5.745, 18.229], [4.648, 8.666, 21.88], [4.139, 1.64, 18.872], [9.897, 8.6, 15.135], [4.61, 8.545, 19.8], [8.223, 4.416, 18.214], [8.255, 1.85, 18.017], [9.963, 4.575, 20.178], [8.148, 7.413, 23.463], [2.144, 6.32, 16.097], [9.892, 3.453, 23.842], [0.937, 7.849, 16.447], [2.931, 0.344, 17.998], [1.143, 7.414, 23.464], [0.914, 4.385, 17.886], [9.894, 6.262, 23.892], [9.897, 10.075, 22.366], [9.897, 1.01, 23.893], [1.144, 5.942, 22.076], [8.045, 8.411, 19.713], [5.756, 8.006, 14.032], [6.146, 1.523, 15.994], [9.903, 0.567, 18.449], [2.897, 3.456, 23.843], [1.146, 2.16, 23.47], [6.34, 0.538, 18.29], [10.049, 6.206, 16.301], [3.092, 5.759, 18.055], [0.323, 10.295, 14.889], [1.364, 1.596, 18.56], [10.259, 7.468, 12.543], [10.204, 0.765, 16.342], [0.619, 5.357, 13.958], [6.46, 2.055, 19.881], [4.844, 4.411, 18.205], [9.205, 6.643, 14.088], [3.081, 7.254, 19.655], [2.351, 3.661, 15.442], [4.329, 2.439, 14.196], [1.425, 0.984, 11.145], [0.764, 4.628, 15.86], [10.052, 9.837, 20.164], [2.542, 4.035, 12.864], [0.551, 0.722, 13.342], [1.112, 9.463, 17.982], [6.57, 5.818, 11.555], [7.804, 3.135, 16.299]]}, "structure_after_r2SCAN": {"cell_angstrom": [10.5, 10.5, 29.0], "elements": "O Si Si O O Si Si O O Si O O Si O O O O O Si O O O O O O O O O Si O O Si O O O Si Si O O O Si O O O Si O O Si O O Si Si Si O Si O O O O Si O O Si Si Si O Si Si O O O O Hf Hf O Hf Hf O O O Hf Hf O O O O O O O O O O Hf O O O Hf Hf Hf O O O O O O Hf O Hf O O O O O O O O O Hf Hf Hf O O O Hf O O O Hf O O Hf Hf Hf O O Hf O O Hf O O Hf O Hf Dy O Dy Ta O O O O O O Dy O O O Dy Ta O O O O Dy Dy", "tags": "1000101111101001001100001010101011101111000010000101110001101010001001101211121122121222121222211212211122211212112222212111111212112122221111221111111111111111111111", "positions_angstrom": [[0.093, 0.105, 9.835], [2.773, 7.508, 5.988], [5.548, 6.995, 6.793], [3.584, 1.217, 7.734], [4.773, 10.655, 13.558], [3.217, 6.475, 8.499], [9.915, 5.16, 10.513], [4.257, 5.162, 14.31], [3.405, 0.233, 10.232], [5.39, 9.305, 12.936], [8.36, 2.437, 9.115], [2.497, 7.604, 7.588], [4.681, 1.223, 14.779], [8.548, 8.969, 5.831], [0.393, 4.509, 6.567], [8.722, 6.077, 11.136], [6.854, 7.806, 7.305], [10.115, 5.268, 8.93], [3.58, 1.546, 9.325], [4.434, 8.46, 11.891], [9.142, 8.653, 8.401], [6.147, 5.694, 6.031], [2.276, 0.732, 5.601], [8.913, 0.657, 7.368], [9.526, 3.647, 11.074], [10.33, 0.14, 5.223], [1.786, 9.116, 11.636], [8.212, 4.478, 7.274], [0.145, 8.67, 11.348], [4.796, 1.503, 5.451], [6.932, 3.872, 10.528], [2.027, 4.667, 6.521], [3.075, 7.148, 10.002], [9.187, 9.504, 11.586], [5.004, 2.281, 9.762], [0.05, 9.358, 8.821], [5.48, 3.78, 9.534], [3.457, 0.876, 15.772], [6.711, 9.68, 12.04], [6.86, 5.242, 15.787], [6.69, 4.342, 6.732], [7.545, 0.778, 5.107], [4.416, 7.71, 5.836], [2.776, 3.269, 6.111], [7.892, 10.424, 11.196], [5.593, 3.934, 7.874], [2.401, 5.958, 5.553], [9.656, 5.201, 7.383], [9.346, 6.672, 6.772], [8.032, 1.525, 11.63], [8.824, 0.057, 5.836], [3.403, 3.846, 14.0], [1.678, 5.434, 12.421], [0.415, 8.108, 9.848], [1.202, 10.078, 5.928], [2.55, 5.073, 8.009], [4.798, 6.534, 8.153], [0.91, 5.392, 11.034], [2.346, 2.489, 9.759], [6.364, 1.635, 5.864], [4.848, 5.038, 10.275], [6.475, 1.238, 7.446], [8.21, 2.829, 10.663], [3.366, 1.736, 6.218], [7.773, 1.135, 8.43], [0.888, 9.844, 7.519], [2.952, 7.929, 11.416], [8.456, 7.984, 7.096], [6.737, 3.186, 5.619], [2.603, 6.752, 12.511], [7.498, 0.037, 9.62], [1.851, 8.677, 5.335], [4.731, 3.154, 19.305], [4.601, 2.076, 22.974], [4.519, 9.512, 17.617], [8.078, 3.045, 19.294], [1.124, 8.318, 19.327], [2.85, 0.927, 23.398], [0.956, 6.869, 17.865], [9.624, 3.489, 15.107], [2.848, 9.993, 21.871], [6.353, 9.992, 21.869], [6.909, 6.158, 13.226], [4.6, 3.329, 21.393], [6.179, 7.208, 19.269], [6.353, 8.619, 23.339], [9.851, 8.618, 23.351], [8.111, 8.581, 21.388], [4.917, 6.725, 16.819], [2.848, 6.18, 23.4], [6.333, 9.702, 19.741], [4.601, 0.604, 21.584], [9.848, 4.738, 21.875], [8.1, 5.857, 21.58], [6.351, 0.927, 23.398], [2.772, 9.726, 19.682], [5.578, 6.446, 14.846], [4.6, 7.326, 22.971], [9.698, 5.829, 18.125], [1.092, 8.58, 21.388], [8.103, 3.331, 21.391], [9.772, 7.229, 19.604], [8.09, 6.959, 17.734], [1.742, 9.292, 15.003], [1.099, 0.608, 21.582], [2.847, 4.74, 21.878], [4.599, 5.854, 21.585], [0.969, 3.15, 19.232], [6.42, 4.528, 19.727], [6.352, 3.368, 23.346], [2.794, 4.122, 19.561], [8.102, 0.607, 21.579], [8.206, 9.728, 17.8], [9.783, 1.955, 19.501], [1.099, 3.329, 21.395], [2.846, 8.62, 23.339], [6.35, 6.179, 23.398], [8.102, 2.074, 22.973], [6.35, 4.74, 21.875], [6.401, 5.708, 17.86], [4.601, 8.579, 21.388], [4.096, 1.541, 18.403], [9.719, 8.556, 14.871], [4.573, 8.441, 19.291], [8.135, 4.367, 17.748], [8.198, 1.812, 17.532], [9.885, 4.496, 19.716], [8.102, 7.326, 22.971], [2.028, 6.21, 15.671], [9.846, 3.366, 23.349], [0.851, 7.747, 16.009], [2.867, 0.251, 17.552], [1.097, 7.327, 22.972], [0.77, 4.285, 17.458], [9.847, 6.175, 23.4], [9.85, 9.988, 21.873], [9.85, 0.923, 23.4], [1.098, 5.855, 21.584], [8.021, 8.371, 19.249], [5.715, 8.346, 14.192], [6.058, 1.46, 15.651], [9.84, 0.509, 18.0], [2.85, 3.369, 23.35], [1.099, 2.073, 22.977], [6.288, 0.468, 17.806], [9.935, 6.12, 15.88], [3.028, 5.644, 17.592], [0.204, 10.21, 14.525], [1.329, 1.504, 18.165], [10.485, 7.616, 12.519], [10.207, 0.742, 15.962], [0.514, 5.276, 13.599], [6.409, 1.98, 19.404], [4.841, 4.286, 17.693], [9.072, 6.638, 13.657], [3.024, 7.163, 19.194], [2.245, 3.584, 15.134], [4.389, 2.594, 13.945], [1.58, 1.011, 11.076], [0.606, 4.522, 15.442], [9.98, 9.752, 19.699], [2.599, 4.097, 12.614], [0.47, 0.744, 13.061], [1.056, 9.372, 17.542], [6.527, 6.094, 11.154], [7.646, 3.156, 15.865]]}, "notes_on_the_results": {"known_limit": "Where our DFT code holds a lanthanide's 4f shell in the core, it uses pslibrary's PAW files with an added f projector. That projector was set by agreement with VASP, so a repeat in VASP isn't wholly independent. "}, "run_times": ["melt and quench of 2 cells with the learned potential PET-MAD, 64 runs (166 atoms): 2,088 to 6,981 s each on 4 vCPUs (AMD EPYC, Intel Xeon).", "r²SCAN relaxation in our DFT code, 127 runs (166 atoms): 126 to 1,321 s each on 16 vCPUs (AMD EPYC, Intel Xeon).", "HSE06 single point in our DFT code, 4 runs (166 atoms): 553 to 970 s each on 16 vCPUs (AMD EPYC, Intel Xeon)."]}